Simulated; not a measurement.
{"formula": "ScWMoO6", "space_group": "P-31c", "property": "magnetic ordering temperature, exchange couplings and magnons", "method": {"name": "r²SCAN+U (U = 3 eV on W and 2.7 eV on Mo) fit to collinear orders' energies, with a classical Monte Carlo", "program": "The DFT code and UppASD 6.0.2", "known_error": "On oxides and fluorides with a U it was mostly too low, and came within a quarter of the measured ordering temperature for 7 of 9 in our first test but only 1 of 11 in a second, where it gave 0.1 to 2 times the measured one, and it was far too high for a ferromagnetic iodide."}, "notes": ["These values belong to the calculated collinear order, which may well not be the real one, and another order would have others.", "The couplings are from the energies of collinear orders, with the relaxed crystal held. 11 runs were made, in cells of up to 36 atoms. The k-meshes have 24 to 48 points.", "The magnons are from linear spin-wave theory without anisotropy.", "The Curie–Weiss temperature is much rougher than an ordering temperature, and can have the wrong sign where couplings compete.", "A coupling's neighbours are the number of such pairs that an atom of its first site has, on average.", "With the same couplings, quantum spins S would have mean-field and Curie–Weiss temperatures (S + 1)/S times as large as these classical ones.", "With a U the couplings and magnons may still be too strong. Classical spins order too low, which can hide that in the temperature.", "The values leave out spin–orbit coupling.", "The remaining notes are on the crystal's structure and ground state.", "The gap in r²SCAN+U may be too narrow, but a U on Mo or W can also open a gap in a crystal that is really a metal.", "r²SCAN+U can choose the wrong magnetic order, or give one to a crystal that really has none."], "values": {"neel_temperature_K": 7.3, "mean_field_temperature_K": 28, "curie_weiss_temperature_K": -9.1, "model_keeps_the_order": true, "magnon_bandwidth_meV": 5.7, "fastest_magnon_speed_km_per_s": 2.2, "slowest_magnon_speed_km_per_s": 0.45, "mean_spins_with_what_they_induce_μB": {"Mo": 3.0}, "chief_couplings": [{"pair": "Mo–Mo", "distance_Å": 4.45, "neighbours": 2, "spins": "opposed", "J_meV": -3.49}, {"pair": "Mo–Mo", "distance_Å": 5.22, "neighbours": 6, "spins": "parallel", "J_meV": 0.41}, {"pair": "Mo–Mo", "distance_Å": 6.86, "neighbours": 6, "spins": "opposed", "J_meV": 0.36}]}, "structure": {"cell": {"a": 5.215, "c": 8.903}, "sites": [["Sc", "2c", "1/3", "2/3", 0.25], ["W", "2d", "2/3", "1/3", 0.25], ["Mo", "2b", 0, 0, 0], ["O", "12i", 0.0261, 0.3575, 0.6319]], "relaxed_in": "r²SCAN+U (U = 3 eV on W and 2.7 eV on Mo)", "starting_structure": "a calculated one from the Alexandria database"}, "ground_state": {"method": "r²SCAN+U", "program": "dft", "energy_above_hull_meV_per_atom": 51, "magnetic_order": "antiferromagnetic"}, "notes_on_the_results": {"notes": ["They are fitted to E = −Σ J e·e over pairs of unit vectors, so a positive J favours parallel spins. There are 4 couplings, out to 8.9 Å, which take in those of longer bonds. Of the couplings, 1 is too small to tell from none, and taken as none. The fit has no separate term for one bond within that reach, at 6.86 Å, so its coupling is either missing or taken in by others. The fit misses the energies by 0.03 meV per spin, where those energies span 7.9 meV per spin.", "All of one atom's couplings add up to: Mo +7.28 meV. In such a sum each counts as positive where it favours this order. In the model, parallel spins lie 4.8 meV per spin above this order, with the structure held.", "In the model this order is stable against every small turn, so no spiral, canting or other order lies lower."]}, "run_times": {"this_property": ["r²SCAN+U single point, 2 runs (18 atoms, 48 k-points, spin-polarised): 11 s each on 4 vCPUs (AMD EPYC).", "r²SCAN+U single point, 9 runs (36 atoms, spin-polarised): from 9 s to 19 s (both of those: 24 k-points) on 16 vCPUs (AMD EPYC), summing to 2.0 min.", "UppASD, classical Heisenberg Monte Carlo temperature scan with the model's ground state and spin waves (2 spins and 14 couplings per cell, supercells of some thousands of spins): 22 s on 16 vCPUs (Intel Xeon).", "Together these used 39 vCPU-minutes."]}}